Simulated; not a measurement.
{"formula": "Sr2InRuO6", "space_group": "C2/m", "property": "effective masses", "method": {"name": "r²SCAN without spin–orbit coupling or phonons, as the bare bands' conductivity masses, averaged over each edge's carriers at 300 K", "program": "The DFT code and BoltzTraP2 26.3.1", "known_error": "We have no test on magnets, whose masses depend strongly on the functional."}, "notes": ["A carrier's mass is the harmonic mean over directions.", "The distance to the next band is the least at one k-point, among the states within 0.1 eV of the edge.", "The masses are averaged over magnetic domains.", "Spin–orbit coupling on its heavy atoms can change the masses markedly.", "The moments are held in their order, which a real crystal may have lost at 300 K. Another order, even of nearly the same energy, can halve or double a heavy mass.", "The remaining notes are on the crystal's structure and ground state.", "r²SCAN can choose the wrong magnetic order, or give one to a crystal that really has none."], "caution": "Some of these results are doubtful; see the notes after them.", "structure": {"cell": {"a": 9.804, "b": 5.669, "c": 5.749, "beta": 125.32}, "sites": [["Sr", "4i", 0.2485, 0, 0.7411], ["In", "2a", 0, 0, 0], ["Ru", "2d", 0, 0.5, 0.5], ["O", "4i", 0.2624, 0, 0.1879], ["O", "8j", 0.0411, 0.2593, 0.3043]], "relaxed_in": "r²SCAN", "starting_structure": "a calculated one, made by putting other elements into a structure from the Materials Project or the Crystallography Open Database and relaxing it with the learned potential PET-OMat"}, "values": {"electron_mass_mₑ": 2.8, "electron_masses_by_direction_mₑ": {"at 24° from [101]": 2.1, "along b": 3.4, "at 10° from [10−1]": 3.5}, "electron_density_of_states_mass_mₑ": 3.5, "effective_density_of_conduction_states_at_300_K_per_cm3": 1.7e+20, "distance_to_the_next_conduction_band_of_its_spin_eV": 0.1, "hole_mass_mₑ": 2.6, "hole_masses_by_direction_mₑ": {"at 20° from [101]": 2.0, "along b": 2.9, "at 14° from [10−1]": 3.5}, "hole_density_of_states_mass_mₑ": 2.5, "effective_density_of_valence_states_at_300_K_per_cm3": 1e+20, "distance_to_the_next_valence_band_of_its_spin_eV": 0.2}, "ground_state": {"method": "r²SCAN", "program": "dft", "energy_above_hull_meV_per_atom": 0, "magnetic_order": "antiferromagnetic"}, "notes_on_the_results": {"notes": ["The gap of these bands, 1.34 eV, is well under HSE06's, 2.59, so their edges may be other states than the real ones, or have other shapes.", "The magnetic cell is twice as large as the crystal's primitive cell. That folds the bands, so the next band can be the same one, brought from another wavevector.", "The remaining notes are on the crystal's structure and ground state.", "Without a U, the gap in r²SCAN of a compound with moments on an open d shell can be several times too narrow.", "The ground state leaves out spin–orbit coupling, which is strong on Ru, and can change or remove the moments, and with them the order and any gap."]}, "run_times": {"this_property": ["r²SCAN single point with band energies, 5 runs (20 atoms, 192 k-points, spin-polarised): from 36 s (bands at 101 k-points) to 84 s (bands at 294 k-points) on 16 vCPUs (AMD EPYC), summing to 5.2 min.", "BoltzTraP2, band interpolation and Boltzmann transport (20 atoms, 12 bands, 577 irreducible k-points): 13 s on 4 vCPUs (AMD EPYC).", "Together these used 85 vCPU-minutes."]}}